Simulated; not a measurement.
{"formula": "Rb6Br5F", "space_group": "C2/m", "property": "refractive index and optical absorption", "method": {"name": "r²SCAN+rVV10 by independent particles, moved to HSE06's gap, without excitons, local fields, phonons or spin–orbit coupling", "program": "dft", "known_error": "In our tests on 54 crystals with direct gaps over 1.2 eV, it missed the refractive index measured below the gap by 3% on average, while Abbe numbers were about a quarter too high, and absorption near the edge was often only half the measured."}, "notes": ["The onsets rest on HSE06's gap, which is too narrow in such halides, and leave out excitons, which lower a real edge and so take back part of that error. In our tests on five, that gap lay from 1.5 eV under the measured edge of absorption to 0.3 above it.", "The remaining notes are on the crystal's structure and ground state.", "The gap of a halide in r²SCAN+rVV10 is typically 25 to 35% too narrow, by our tests."], "caution": "Some of these results are doubtful; see the notes after them.", "structure": {"cell": {"a": 8.159, "b": 14.104, "c": 8.118, "beta": 109.74}, "sites": [["Rb", "4i", 0.28, 0, 0.7324], ["Rb", "8j", 0.2268, 0.3492, 0.7299], ["Br", "2a", 0, 0, 0], ["Br", "4g", 0, 0.3238, 0], ["Br", "4h", 0, 0.1649, 0.5], ["F", "2d", 0, 0.5, 0.5]], "relaxed_in": "r²SCAN+rVV10", "starting_structure": "a calculated one from the Alexandria database"}, "values": {"refractive_index_at_long_wavelengths": 1.59, "electronic_permittivity": 2.54, "refractive_index_at_589_nm": 1.61, "birefringence_at_long_wavelengths": 0.001, "birefringence_at_589_nm": 0.002, "abbe_number": 40, "onset_of_direct_absorption_at_1_per_μm_eV": 5.49, "onset_above_band_gap_eV": 0.03, "onset_of_direct_absorption_at_10_per_μm_eV": 6.49, "direct_absorption_at_589_nm_per_μm": 0, "efficiency_of_an_ideal_solar_cell_0.5_μm_thick_by_direct_absorption_percent": 0.0}, "ground_state": {"method": "r²SCAN+rVV10", "program": "dft", "energy_above_hull_meV_per_atom": 43, "magnetic_order": "none"}, "notes_on_the_results": {"notes": ["Every transition is moved up by 0.69 eV, which makes the least direct gap 5.46 eV, as in HSE06. That is also its band gap.", "The transition across r²SCAN+rVV10's least direct gap, at Γ, is allowed: its Kane energy 2|p|²/m is 3.43 eV, as a mean over polarisations. That is summed over the 2 transitions within about 0.03 eV of the lowest. Another strong transition lies only 0.04 eV higher, and isn't counted.", "The polarisations' onsets lie close together: their spread, from where one reaches 1 per μm to where all do, is 0.04 eV.", "Up to 12 eV, the mean ε₂, smoothed by 0.1 eV, has peaks of 3.6 at 8.3 eV and 3.7 at 10.9 eV.", "Spin–orbit coupling, which is left out, narrows the least direct gap by 0.16 eV, and may move the onsets by as much."]}, "run_times": {"this_property": ["HSE06 single point with band energies (12 atoms, 18 k-points, bands at 4 k-points): 19 s on 16 vCPUs (Intel Xeon).", "r²SCAN+rVV10 single point with independent-particle optics (12 atoms, 36 k-points, 123 bands, k·p interpolation between the k-points): 76 s on 4 vCPUs (Intel Xeon).", "r²SCAN+rVV10 single point with independent-particle optics (12 atoms, 36 k-points, 1 k-point for the optics, 40 empty bands): 58 s on 4 vCPUs (Intel Xeon).", "Together these used 14 vCPU-minutes."]}}